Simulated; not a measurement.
{"formula": "YFePd6", "space_group": "P4/mmm", "property": "Bader charges", "method": {"name": "r²SCAN, with Bader's analysis of the density", "program": "our DFT code", "known_error": "In our tests on over 100 crystals, our DFT code's and VASP's mean charges of an element differed by 0.01 e in the median, and by about 0.3 e at most, in perchlorates, where our DFT code's match a calculation with all the electrons."}, "notes": ["Sites are numbered by element in the order of the structure's list, and are given only where an element's atoms differ by 0.05 e or more.", "A Bader charge is not an oxidation state: in a salt it's usually smaller, and in an alloy it also counts how the atoms share the space.", "Our own script averages the atoms' charges, and gives any maximum of the density on a bond between two like atoms of a non-metal or metalloid to those atoms.", "Electrons between the atoms, as in an electride, count as an atom's unless the density has a maximum there.", "The remaining notes are on the crystal's structure and ground state.", "r²SCAN puts the magnetic metals Cr, Fe and Co too low in energy beside many of their compounds, so one that has been made can seem unstable, most of all where that element is among its competing phases.", "r²SCAN can give a metal moments that are too large, or that the real one lacks, and can choose the wrong order."], "values": {"mean_charges_e": {"Y": 1.73, "Fe": 0.85, "Pd": -0.43}, "charges_of_unlike_sites_e": {"Pd1": -0.61, "Pd2": -0.24, "Pd3": -0.43}, "mean_basin_volumes_Å3": {"Y": 13.0, "Fe": 11.0, "Pd": 17.1}}, "structure": {"cell": {"a": 4.002, "c": 7.897}, "sites": [["Y", "1a", 0, 0, 0], ["Fe", "1b", 0, 0, 0.5], ["Pd", "1c", 0.5, 0.5, 0], ["Pd", "1d", 0.5, 0.5, 0.5], ["Pd", "4i", 0, 0.5, 0.2687]], "relaxed_in": "r²SCAN", "starting_structure": "a calculated one from the Alexandria database"}, "ground_state": {"method": "r²SCAN", "program": "our DFT code", "energy_above_hull_meV_per_atom": 31, "magnetic_order": "ferromagnetic"}, "run_times": {"this_property": ["Our DFT code, r²SCAN single point with Bader charges (8 atoms, 784 k-points, spin-polarised): 1.7 min on 4 vCPUs (AMD EPYC)."]}}